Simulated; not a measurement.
{"formula": "CsKPdTe2", "space_group": "Imm2", "property": "effective masses", "method": {"name": "r²SCAN+rVV10 without spin–orbit coupling or phonons, as the bare bands' conductivity masses, averaged over each edge's carriers at 300 K", "program": "The DFT code and BoltzTraP2 26.3.1", "known_error": "In our tests against HSE06 with spin–orbit coupling, r²SCAN's mean masses were 8% off for the electrons of 12 semiconductors and 13% off for the holes of nine, which were mostly too light."}, "notes": ["A carrier's mass is the harmonic mean over directions.", "The distance to the next band is the least at one k-point, among the states within 0.1 eV of the edge.", "Spin–orbit coupling on its heavy atoms can change the masses markedly.", "Coordinates of k are in the reciprocal axes of the conventional cell.", "The remaining notes are on the crystal's structure and ground state.", "Without spin–orbit coupling, a narrow gap in r²SCAN+rVV10 of a compound of Sb, Te, Hg or Tl can be too wide as well as too narrow."], "structure": {"cell": {"a": 4.038, "b": 8.17, "c": 10.712}, "sites": [["Cs", "2a", 0, 0, 0], ["K", "2a", 0, 0, 0.3978], ["Pd", "2b", 0, 0.5, 0.1945], ["Te", "4d", 0, 0.2125, 0.6938]], "relaxed_in": "r²SCAN+rVV10", "starting_structure": "a calculated one from the Open Quantum Materials Database"}, "values": {"electron_mass_mₑ": 0.59, "electron_masses_by_direction_mₑ": {"along a": 0.36, "along b": 0.46, "along c": 5.0}, "electron_density_of_states_mass_mₑ": 2.0, "effective_density_of_conduction_states_at_300_K_per_cm3": 7.1e+19, "conduction_bottom_at": "near k = (0.27, 0.52, 0)", "distance_to_the_next_conduction_band_eV": 2.21, "hole_mass_mₑ": 0.68, "hole_masses_by_direction_mₑ": {"along b": 0.32, "along a": 1.2, "along c": 2.5}, "hole_density_of_states_mass_mₑ": 0.94, "effective_density_of_valence_states_at_300_K_per_cm3": 2.3e+19, "valence_top_at": "Γ", "distance_to_the_next_valence_band_eV": 0.26}, "ground_state": {"method": "r²SCAN+rVV10", "program": "dft", "energy_above_hull_meV_per_atom": 21, "magnetic_order": "none"}, "run_times": {"this_property": ["r²SCAN+rVV10 single point with band energies (5 atoms, 135 k-points, bands at 54 k-points): 10 s on 4 vCPUs (AMD EPYC).", "r²SCAN+rVV10 single point with band energies, 5 runs (5 atoms, 135 k-points): from 8 s (bands at 283 k-points) to 21 s (bands at 320 k-points) on 16 vCPUs, summing to 68 s.", "BoltzTraP2, band interpolation and Boltzmann transport (5 atoms, 3 bands, 805 irreducible k-points): 28 s on 4 vCPUs (AMD EPYC).", "Together these used 21 vCPU-minutes."]}}